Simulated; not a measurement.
{"fragment": "Rh(EtCp)(cod)", "formula": "RhC15H21", "abbreviations": {"EtCp": "ethylcyclopentadienyl, C7H9", "cod": "1,5-cyclooctadiene, C8H12"}, "face": "Rh(211)", "about": "Part of a network of reactions for the thermal atomic layer deposition of Rh on itself. The slab was cut from the crystal at rev-vdW-DF2's lattice (a = 3.811 Å), and is 8.4 Å thick, with its lowest 50% of atoms held. It has (111) terraces three atoms wide, between (100) steps. In rev-vdW-DF2's tests of this slab with Cl, CO and an adatom, a finer k-mesh than the energies' moved an energy of adsorption by up to 0.02 eV (1.3%), a wider cell (where the site was the same) by 0.006 eV (0.4%), and more held layers by 0.03 eV (1.7%), where the percentages are of those energies' mean size. The clean slab has no moment in rev-vdW-DF2, but r²SCAN+rVV10 has a magnetic state that is 2 meV an atom lower, which isn't used.", "method": "Plane-wave PAW DFT. rev-vdW-DF2 made the structures and vibrations, from starts that learned potentials proposed, and r²SCAN+rVV10, optB88-vdW and RPBE are single points on those structures. optB88-vdW is close kin to rev-vdW-DF2, so their agreement shows little, and RPBE has no dispersion, so it binds large fragments too weakly. A star marks what is adsorbed. Each fragment is alone in its cell on a clean face, where a film that grows is crowded and rough. Energies are electronic, with no zero-point energy unless they say so. The slab is Rh120, with its lowest 60 atoms held, in a cell of 1.78 nm² by 27.5 Å, with a dipole correction. Its k-mesh is 2×2 shifted for structures and 2×2 shifted for energies, which are extrapolated from a Gaussian smearing of 0.2 eV. Each energy had a search for lower electronic states. rev-vdW-DF2's also tested for a magnet, and the other methods have spin only where it found one. Free molecules and solids were relaxed in rev-vdW-DF2 too, in cells and meshes of their own, and each method has one cutoff for them and the slab. Atoms count as bonded within 1.22 times the sum of their covalent radii plus 0.1 Å, and hollows of different stacking aren't told apart. Wavenumbers are with the slab held still, so by the reduced mass the stretch of a bond to one of its atoms is too low, by up to about half where that atom is much the lighter.", "search": "The learned potential PET-MAD relaxed 112 starts, which were made by bringing the free molecule down onto the face, and as that could put its centre on the slab, 48 more that were docked. It then tried 96 changes to the lowest. Another learned potential relaxed 144 more starts. DFT relaxed 5 of the proposed structures. Its state came from none of those searches' starts, but from a second search or a saddle's descent.", "known_errors": ["Against 9 binding energies of H, O and small molecules on Ru, Rh and Ir, derived from measurements, the mean absolute error was 0.33 eV (29% of the mean size) in rev-vdW-DF2, 0.49 (43%) in r²SCAN+rVV10, 0.33 (29%) in optB88-vdW and 0.29 (25%) in RPBE. In rev-vdW-DF2, all of them were too strong. RPBE's error is mostly that of NH₃ and two alkanes, which it binds too weakly or not at all. In rev-vdW-DF2, 7 differences between them of over 0.2 eV (0.61 on average) were 25% off, and 100% had the right sign. So rev-vdW-DF2 missed our pass mark (0.2 eV and 25%, with differences under 50% off and 85% right in sign). Trends between faces are barely tested. No measured case had a halogen, a precursor or a large ligand, or was on Mo or a compound.", "In all 26 whole reactions that were checked against tabulated enthalpies (of metal halides, carbonyls and RuO₄), all four methods put the way from the gaseous precursor to the film too far uphill, by a mean 1.6 to 1.9 eV a molecule (47% to 57% of the mean size). Their spread doesn't show this error, and how it's shared among the steps is unknown.", "A random 75 early fragments were searched again, about three times as hard and from another seed. In rev-vdW-DF2 that found a state over 0.1 eV lower (3% of a mean formation energy) in 6 of them, by at most 0.8 eV. The larger ones among them had had about 50 to 65 starts on PET-MAD, where later ones have 112."], "adsorption_energy_eV": {"reaction": "Rh(EtCp)(cod)(g) → Rh(EtCp)(cod)*", "rev-vdW-DF2": -3.24, "r²SCAN+rVV10": -3.89, "optB88-vdW": -3.16, "RPBE": 0.31, "range": "4.20 eV, 158% of their mean size (0.73 eV without RPBE)", "signs": "differ, but only by RPBE's"}, "formation_energy_eV": {"reaction": "Rh(solid) + 15 CH4(g) → Rh(EtCp)(cod)* + 19.5 H2(g)", "rev-vdW-DF2": 11.76, "r²SCAN+rVV10": 12.97, "optB88-vdW": 11.82, "RPBE": 17.66, "range": "5.90 eV, 44% of their mean size (1.21 eV without RPBE)", "signs": "agree"}, "desorption": {"about": "Whole, by detailed balance with an ideal gas, assuming that every collision sticks with no barrier, on 15 sites a nm². It may react sooner. The adsorbate's atoms vibrate harmonically on a rigid slab, with imaginary modes and those under 50 cm⁻¹ raised to that, which understates the entropy of what is loosely bound.", "°C": [200, 300, 400], "rev-vdW-DF2_zero_point_change_on_adsorbing_eV": -0.18, "free_energy_of_adsorption_at_10_Pa_eV": {"rev-vdW-DF2": [-1.89, -1.58, -1.28], "r²SCAN+rVV10": [-2.53, -2.23, -1.92], "optB88-vdW": [-1.81, -1.5, -1.2]}, "log10_rate_constant_per_s": {"rev-vdW-DF2": [-16.5, -10.3, -6.0], "r²SCAN+rVV10": [-23.3, -15.9, -10.8], "optB88-vdW": [-15.6, -9.6, -5.4], "range": [7.7, 6.3, 5.4]}, "unbound_at_this_structure_or_too_weakly_bound_for_a_rate_in": ["RPBE"]}, "in_rev-vdW-DF2": {"bonded": "Rh to 5 Rh; C to 1 Rh (×5)", "bonds_to_the_slab_Å": {"Rh1–Rh(s)": [2.7, 2.7, 2.71, 2.73, 2.82], "C9–Rh(s)": [2.04], "C10–Rh(s)": [2.19], "C12–Rh(s)": [2.13], "C16–Rh(s)": [2.27], "C30–Rh(s)": [2.11]}, "own_bonds_Å": {"C2–C6": 1.54, "C6–C9": 1.52, "C9–C10": 1.49, "C10–C12": 1.48, "Rh1–C14": 2.17, "C12–C14": 1.5, "C9–C16": 1.48, "C14–C16": 1.49, "Rh1–C18": 2.23, "Rh1–C20": 2.22, "C18–C20": 1.4, "C20–C22": 1.52, "C22–C25": 1.54, "Rh1–C28": 2.23, "C25–C28": 1.53, "C28–C30": 1.47, "C30–C32": 1.51, "C18–C35": 1.5, "C32–C35": 1.54}, "bader_charge_e": -0.21, "bader_charges_e": {"Rh1": 0.26, "C2": 0.03, "C6": 0.05, "C9": -0.07, "C10": -0.1, "C12": -0.09, "C14": -0.08, "C16": -0.11, "C18": -0.09, "C20": -0.08, "C22": 0.05, "C25": 0.05, "C28": -0.09, "C30": -0.1, "C32": 0.03, "C35": 0.03}, "work_function_eV": {"clean": 5.14, "with_it": 4.18}, "d_band_centre_of_the_bonded_atoms_when_clean_eV": -1.77, "largest_move_of_a_slab_atom_Å": 0.16, "wavenumbers_cm-1": "52 70 77 85 101 126 128 138 138 160 182 191 204 209 225 246 262 264 297 304 324 339 365 396 422 438 503 548 554 558 616 664 699 723 739 750 757 769 770 802 806 817 842 849 857 890 909 923 930 934 953 956 965 992 1002 1013 1016 1035 1041 1081 1089 1116 1142 1166 1171 1179 1191 1196 1210 1216 1240 1260 1262 1283 1287 1295 1299 1314 1323 1335 1347 1350 1387 1393 1415 1431 1441 1444 1449 1467 2721 2756 2816 2834 2852 2874 2890 2897 2898 2917 2919 2924 2936 2952 2960 2980 2996 3003 3014 3020 3024", "poses_and_their_eV_above_it_on_the_structures_mesh": [["Rh to 5 Rh; C to 1 Rh (×5)", 0.0], ["Rh to 3 Rh; C to 1 Rh (×4)", 0.12], ["Rh to 3 Rh; C to 1 Rh (×4)", 0.2], ["Rh to 5 Rh; C to 1 Rh (×5); H to 1 Rh; C to 2 Rh", 0.48]], "structure_Å": "Rh1 0.00 0.00 0.98; C2 -1.47 4.89 3.82; H3 -1.95 5.55 4.55; H4 -0.48 5.30 3.57; H5 -1.32 3.91 4.30; C6 -2.34 4.75 2.56; H7 -2.49 5.76 2.11; H8 -3.34 4.37 2.83; C9 -1.71 3.83 1.52; C10 -0.39 4.23 0.94; H11 -0.08 5.27 1.15; C12 0.60 3.16 1.22; H13 1.48 3.46 1.81; C14 -0.17 2.00 1.81; H15 0.20 1.75 2.81; C16 -1.61 2.38 1.79; H17 -2.25 2.00 2.58; C18 1.26 -1.59 1.91; H19 2.15 -1.68 1.24; C20 1.29 -0.45 2.73; H21 2.14 0.23 2.61; C22 0.57 -0.43 4.07; H23 0.98 0.36 4.71; H24 0.78 -1.38 4.59; C25 -0.95 -0.23 3.90; H26 -1.50 -0.81 4.67; H27 -1.19 0.82 4.10; C28 -1.50 -0.60 2.52; H29 -2.43 -0.03 2.35; C30 -1.75 -2.01 2.17; H31 -2.80 -2.31 2.31; C32 -0.78 -3.03 2.74; H33 -1.16 -4.05 2.52; H34 -0.80 -2.95 3.84; C35 0.66 -2.93 2.22; H36 0.73 -3.53 1.28; H37 1.34 -3.44 2.93; Rh(s) -0.17 1.37 -1.36; Rh(s) 0.36 -1.27 -1.38; Rh(s) 2.23 0.51 -0.67; Rh(s) -2.33 1.03 0.12; Rh(s) -1.83 -1.76 0.08; Rh(s) -3.02 3.60 -0.03; Rh(s) -0.72 4.07 -1.22; Rh(s) 1.67 3.11 -0.61"}, "doubts": ["Some of these results are doubtful; see the notes after them."], "notes_on_the_results": {"doubts": ["It has a ring that lies on the slab, and holds its Rh by only one carbon, so it's well on the way to splitting.", "In DFT 1 of its 5 starts didn't stay whole, and the lowest of those became Rh(cod)* + (EtCp)*, so this minimum may be a high and short-lived one, whose energy is no guide to how strongly the face binds it."]}, "run_times": ["a search for a fragment's poses with the learned potential PET-MAD (157 atoms): 3,440 s on 16 vCPUs (AMD EPYC).", "relaxations with a learned potential, and not DFT (157 atoms): 50 s on one shared H100.", "rev-vdW-DF2 relaxation of a slab, 6 runs (120 to 157 atoms): 124 to 2,772 s each on 16 vCPUs (AMD EPYC, Intel Xeon).", "rev-vdW-DF2 single point on a slab, with a search for lower electronic states, 3 runs (120 to 157 atoms): 92 to 717 s each on 16 vCPUs (AMD EPYC).", "r²SCAN+rVV10 single point on a slab, with a search for lower electronic states, 2 runs (120 to 157 atoms): 231 to 456 s each on 16 vCPUs (AMD EPYC, Intel Xeon).", "optB88-vdW single point on a slab, with a search for lower electronic states, 2 runs (120 to 157 atoms): 145 to 150 s each on 16 vCPUs (AMD EPYC).", "RPBE single point on a slab, with a search for lower electronic states, 2 runs (120 to 157 atoms): 76 to 181 s each on 16 vCPUs (AMD EPYC, Intel Xeon).", "rev-vdW-DF2 force constants of an adsorbate by finite differences in the DFT code, 7 runs (157 atoms): 1,652 to 5,657 s each on 16 vCPUs (AMD EPYC, Intel Xeon)."]}